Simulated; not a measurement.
{"formula": "HgNiPaSe3", "space_group": "P-1", "property": "Bader charges", "method": {"name": "r²SCAN+rVV10, with Bader's analysis of the density", "program": "our DFT code", "known_error": "In our tests on over 100 crystals, our DFT code's and VASP's mean charges of an element differed by 0.01 e in the median, and by about 0.3 e at most, in perchlorates, where our DFT code's match a calculation with all the electrons."}, "notes": ["Sites are numbered by element in the order of the structure's list, and are given only where an element's atoms differ by 0.05 e or more.", "A Bader charge is not an oxidation state: in a salt it's usually smaller, and in an alloy it also counts how the atoms share the space.", "Our own script averages the atoms' charges, and gives any maximum of the density on a bond between two like atoms of a non-metal or metalloid to those atoms.", "The values leave out spin–orbit coupling.", "The remaining notes are on the crystal's structure and ground state.", "Few compounds of Pa have been made, so a missing competing phase is likelier than usual.", "r²SCAN's large moments can open a gap in a chalcogenide or pnictide of Fe, Co or Ni that is really a metal, as FeSe is, though a real gap may also be over twice as wide.", "r²SCAN+rVV10 can choose the wrong magnetic order, or give one to a crystal that really has none."], "caution": "The crystal's structure or ground state is in some doubt; see the notes after the results.", "structure": {"cell": {"a": 3.97, "b": 9.58, "c": 9.731, "alpha": 65.58, "beta": 89.46, "gamma": 89.69}, "sites": [["Hg", "2i", 0.2402, 0.2374, 0.2881], ["Ni", "2i", 0.2223, 0.5843, 0.4192], ["Pa", "2i", 0.2523, 0.1713, 0.811], ["Se", "2i", 0.2454, 0.8525, 0.3739], ["Se", "2i", 0.2521, 0.8438, 0.9742], ["Se", "2i", 0.2673, 0.4818, 0.6869]], "relaxed_in": "r²SCAN+rVV10", "starting_structure": "a calculated one from the Alexandria database"}, "values": {"mean_charges_e": {"Hg": 0.04, "Ni": 0.29, "Pa": 2.07, "Se": -0.8}, "charges_of_unlike_sites_e": {"Se1": -0.8, "Se2": -0.95, "Se3": -0.66}, "mean_basin_volumes_Å3": {"Hg": 38.1, "Ni": 13.4, "Pa": 19.8, "Se": 30.6}}, "ground_state": {"method": "r²SCAN+rVV10", "program": "our DFT code", "energy_above_hull_meV_per_atom": 103, "magnetic_order": "antiferromagnetic"}, "notes_on_the_results": {"notes": ["The basins leave out 3% of the cell, where the density is under 0.001 electrons per bohr³.", "The remaining notes are on the crystal's structure and ground state.", "The crystal's relaxation began in space group P2_1/m with 12 atoms in the primitive cell, and didn't keep that symmetry.", "Against the structure on which the magnetic orders were first compared, the lowest one's relaxation strains the crystal by up to 1.6% and shifts atoms by up to 0.11 Å.", "The ground state's band edges weren't searched for again with spin–orbit coupling, so its gap with that may be too wide."]}, "run_times": {"this_property": ["Our DFT code, r²SCAN+rVV10 single point with Bader charges (24 atoms, 64 k-points, spin-polarised): 2.6 min on 16 vCPUs (Intel Xeon)."]}}